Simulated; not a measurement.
{"subject": "2H-MoSe₂ with V on 12.5% of the Mo sites (2.0×10²¹ cm⁻³)", "series": ["Dopants on 12.5% of the Mo sites of 2H-MoSe₂ (2.0×10²¹ cm⁻³)", "V on Mo in 2H-MoSe₂"], "host": {"name": "2H-MoSe₂", "space_group": "P6_3/mmc", "conventional_vectors_ang": {"a": [3.305, 0.0, 0.0], "b": [-1.653, 2.863, 0.0], "c": [0.0, 0.0, 13.093]}, "about": "Its lattice was relaxed beforehand in our DFT code, with r²SCAN+rVV10. It's the bulk layered crystal, and not a monolayer. Where the cell has several layers, only one holds a dopant.", "conduction_edge_at": "0.54 of the way from Γ to K", "valence_edge_at": "Γ"}, "cell": {"about": "One neutral dopant in a periodic cell with the undoped lattice, so the dopants form an ordered array, all of them substitutional, with no pairs, clusters or compensating defects. It doesn't show whether so much can be dissolved, or how much of it would be active in a real sample. In particular, one neutral dopant can't form a negative DX centre by taking another's electron.", "formula": "Mo7Se16V", "nearest_dopants_apart_ang": 6.6, "vectors_ang": [[3.305, -5.725, 0.0], [-6.611, 0.0, 0.0], [0.0, 0.0, -13.093]]}, "structure": {"method": "r²SCAN+rVV10 in VASP 6.6.1 (our patched build), on a k-mesh of 4×4×4, shifted off Γ, with our own optimiser. PBEsol first relaxed 6 starts with no symmetry in a cell of 72 atoms: the dopant on its site, with its neighbours moved out or in, with a bond broken in either of two ways, and shaken. r²SCAN+rVV10 then relaxed the lowest few there, each with the symmetry that it nearly had, and the best once more with no symmetry and a bond stretched. The lowest, and up to three others that might be lower at this concentration, were then relaxed in this cell. A form with less symmetry is taken only if it's lower by about 0.03 eV. In r²SCAN+rVV10, a dopant whose valence differs from the replaced atom's began with a moment, and unless one is given lost it, or was lower without it. A hybrid's own relaxation, which wasn't run, might trap a carrier that this leaves free.", "site": "Mo site, beside 6 Se", "point_group": "-6m2", "keeps_the_site's_symmetry": true, "dopant's_move_ang": 0.0, "bonds_ang": ["Se 2.480", "Se 2.480", "Se 2.480", "Se 2.480", "Se 2.480", "Se 2.480"], "moment_bohr_magnetons": 0.61, "the_replaced_atom's_bonds_ang": ["Se 2.530", "Se 2.530", "Se 2.530", "Se 2.530", "Se 2.530", "Se 2.530"], "atoms_near_the_dopant_ang": ["V 0.000 0.000 0.000", "Se 1.623 -0.937 1.625", "Se -1.623 -0.937 1.625", "Se 0.000 1.874 1.625", "Se 1.623 -0.937 -1.625", "Se -1.623 -0.937 -1.625", "Se 0.000 1.874 -1.625", "Mo -3.305 0.010 0.000", "Mo -1.661 2.858 0.000", "Mo 1.661 2.858 0.000"]}, "lattice_strain": {"method": "r²SCAN+rVV10 in VASP 6.6.1 (our patched build): the doped cell's stress, less the undoped cell's and corrected for the plane waves' cutoff and the forces left on its atoms, over the host's stiffness. This is the strain that would free the cell, to first order, averaged over the dopant's orientations. It includes the free carriers' own effect. The bands below are at the undoped lattice, and the gap's further change is the undoped host's under this strain, in r²SCAN+rVV10.", "known_error": "Against measured lattices, for 17 dopants in Si, Ge, diamond, GaAs, GaSb and two oxides, the median error in the strain over the dopants' density was 0.25 Å³, or 9%, with every sign right, which passed our check. In those oxides, Nb's in SrTiO₃ was 1% too large, and Sn's in In₂O₃ 37% too small. It has no layered host. ", "mean_linear_strain_percent": -0.227, "by_axis_percent": {"across c": 0.201, "along c": -1.085}, "linear_strain_over_the_dopants'_density_ang3": -1.13, "gap's_further_change_eV": -0.058}, "bands": {"method": "Each method is a self-consistent run in VASP 6.6.1 (our patched build) on the structure above, with a Gaussian smearing of 0.08 eV and no spin–orbit coupling. Our own script unfolds its orbitals by projecting them on the host's Bloch states. A doped cell's band edge is where most of the weight of the host's edge state has gone, so the dopant's own states may lie in the gap beyond it. Where the dopant splits degenerate states, an edge or valley is the mean of those that fold onto one k-point of the cell. Changes are from the same cell with no dopant, and an edge's own shift is against the mean potential at the cores of the host's atoms beyond the dopant's neighbours. A share on an atom is that of the weight within all the atoms' spheres. Carriers count as free where over half of their orbital (or 35%, if that gives a whole number of them) lies on the host's few states nearest the edge, or nearly all on its nearest dozen, and the edge itself holds some. Two filled orbitals that share one such state evenly count as one. The plane waves reach 330 eV, with the PAW files Mo_sv, Se_GW and V_sv. The undoped host's Fermi surface for that many carriers comes from fine k-meshes of its primitive cell, in the same method, at 0 K, and gives the rigid bands' values. The unfolded band's shift and slope at 4 pairs of k-points then give the values with the dopant, and those with the same carriers in a uniform background in its place. Those points lie away from the array's Bragg planes, on HSE06's surface for the nearest of 0.5, 1, 2 or 3 carriers in the cell. An ordered array also slows an orbital just by mixing in the host's states that it folds nearby, as a random alloy wouldn't. So the slope is divided by that which the same mixture of up to 14 of the nearest would have in the rigid bands. The Fermi level and the edges keep the array's repulsion between those states, except among nearly level ones, whose mean is taken. The optical mass is ne²/ε₀ωp², with ωp unscreened, so a measured plasma edge lies lower by about √ε∞. It has no enhancement by phonons. None of these functionals has the carriers' dynamical screening, which narrows a real doped crystal's gap, and only the hybrid has part of their exchange. Levels are from the doped cell's valence edge, and their ranges are over the k-points that were run. The dopant's own are the states with over a quarter of their weight on it, within the energies that were looked at. For these levels, an edge that isn't well defined is taken as the undoped cell's, aligned by the potential at the cores, or, in a cell with no free carriers or partly filled band, as its lowest empty level, if that is higher.", "known_error": "The masses missed our check against measured plasma energies: for 10 pairs of host and dopant, HSE06's median error was 32%, and the meta-GGAs' 19 to 34%. In HSE06, Mo in In₂O₃ got no mass, and counts as a miss. P in Ge was within 1%, Sn in In₂O₃ about 10% too light, C in GaAs 45% too heavy, and Nb in SrTiO₃ 65% too light. Two labs' masses for Al in ZnO themselves differ by a factor of 1.8. The rise of the absorption edge, or of the Fermi level over the valence edge, missed our check: for 10 donors in oxides and GaN, HSE06's was always above the measured one, by a median of 0.24 eV, or 82%, and the meta-GGAs' by 0.23 to 0.29 eV. It had the right order in 39 of the 41 pairs of one lab's samples that differ by over 0.05 eV. The gap's narrowing by carriers missed our check: for Si in β-Ga₂O₃ and Zn in GaAs, HSE06 gave only about 12% of that inferred from measurements, and the meta-GGAs about 5%. Which of a dopant's carriers are bound, and its own levels, weren't checked against measurements, and one dopant in a cell can't be a mixture of charge states. Mo on 6.25% of In₂O₃'s In sites has no free electrons here in HSE06, though measured Mo-doped films have 2 to 5×10²⁰ cm⁻³. In our tests on F in ZnO and Al in Si, a cutoff of 620 eV with finer grids moved the meta-GGAs' change of gap, Fermi level and mass by at most 1%. For Al in 54 atoms of Si, a finer k-mesh moved HSE06's by 3%, 1% and under 1%. The array's shape matters. For 147 dopants in two shapes of cell, scaled to one concentration, r²SCAN's change of gap differed by a median of 0.012 eV (28% of it), and for one in ten by over 0.04 eV, or more than its own size. Between two shapes of cell, for 120 donors and acceptors in r²SCAN, the dopant's effect on the Fermi level differed by a median of 0.006 eV (2% of its depth), and for one in ten by over 0.04 eV (9%). Its effect on the mass differed by under 4% of the mass for nine in ten. ", "HSE06, a screened hybrid": {"k_mesh": "3×3×3, through Γ", "spin": "It was started with a moment, and the array's moments are all parallel. An edge's level is the two spins' mean.", "outcome": "The dopant mixes so strongly with the host's valence band that its holes are neither clearly free nor clearly bound, so they are given no number, Fermi level or mass.", "moment_bohr_magnetons": {"in_the_dopant's_sphere": 1.0, "in_its_neighbours'": -0.23}, "undoped_gap_eV": 1.388, "conduction_edge": {"shift_eV": 0.068, "weight_kept_percent": 94, "on_the_dopant_percent": 9.5, "split_in_the_minority_spin_between": [{"shift_eV": 0.082, "weight_percent": 64}, {"shift_eV": 0.143, "weight_percent": 8}, {"shift_eV": 0.282, "weight_percent": 18}], "minority_spin_over_majority_eV": 0.148}, "valence_edge": {"note": "It isn't well defined, since the dopant spreads its weight over levels that lie well apart.", "split_in_the_minority_spin_between": [{"shift_eV": -0.514, "weight_percent": 28}, {"shift_eV": 0.539, "weight_percent": 69}]}, "gap_between_the_cell's_filled_and_empty_bands_at_the_k_points_run_eV": 0.108, "next_valleys": [{"band": "conduction", "at": "0.25 of the way from K to H", "from_the_edge_when_undoped_eV": 0.171, "change_eV": -0.08}, {"band": "valence", "at": "K", "from_the_edge_when_undoped_eV": 0.274, "change_eV": null}], "impurity_bands_in_the_gap": [{"spin": "minority", "mean_eV": 0.18, "range_eV": [0.09, 0.54], "filled_percent": 2, "on_the_dopant_percent": 17, "on_its_neighbours_percent": 14, "can_hold_electrons": 1}], "dopant's_own_levels": [{"shell": "d", "lies": "in the conduction band", "spin": "majority", "mean_eV": 1.75, "range_eV": [1.45, 2.24], "filled_percent": 0, "on_the_dopant_percent": 39}], "energies_looked_at_eV": [-1.2, 2.8]}, "r²SCAN, a meta-GGA": {"k_mesh": "6×6×6, shifted off Γ", "spin": "It was started with a moment, and the array's moments are all parallel. An edge's level is the two spins' mean.", "outcome": "Each dopant gives 1 free hole to the host's valence band, or 2.0×10²¹ cm⁻³.", "moment_bohr_magnetons": {"in_the_dopant's_sphere": 0.44, "in_its_neighbours'": -0.08}, "undoped_gap_eV": 0.998, "gap_change_eV": -0.115, "conduction_edge": {"shift_eV": 0.09, "weight_kept_percent": 96, "on_the_dopant_percent": 14.0, "split_in_the_minority_spin_between": [{"shift_eV": 0.1, "weight_percent": 82}, {"shift_eV": 0.216, "weight_percent": 13}], "minority_spin_over_majority_eV": 0.057}, "valence_edge": {"shift_eV": 0.205, "weight_kept_percent": 85, "on_the_dopant_percent": 20.0, "split_in_the_minority_spin_between": [{"shift_eV": -0.581, "weight_percent": 14}, {"shift_eV": 0.293, "weight_percent": 85}], "minority_spin_over_majority_eV": 0.176}, "next_valleys": [{"band": "conduction", "at": "0.25 of the way from K to H", "from_the_edge_when_undoped_eV": 0.179, "change_eV": -0.057}, {"band": "valence", "at": "K", "from_the_edge_when_undoped_eV": 0.323, "change_eV": 0.067}], "free_holes": {"with_the_dopant": {"optical_mass_in_electron_masses": 1.09, "unscreened_plasma_energy_eV": 1.6}, "undoped_in_a_uniform_background": {"gap_change_eV": 0.016, "fermi_level_below_the_valence_edge_eV": 0.464, "optical_mass_in_electron_masses": 1.07, "unscreened_plasma_energy_eV": 1.61}, "undoped_with_rigid_bands": {"fermi_level_below_the_valence_edge_eV": 0.466, "optical_mass_in_electron_masses": 1.04, "optical_mass_by_axis": {"across c": 0.903, "along c": 1.51}, "unscreened_plasma_energy_eV": 1.63, "states_at_the_fermi_level_per_eV_cm3": 1.3e+22}, "rigid_bands'_change_with_spin_orbit_coupling": {"fermi_level's_depth_eV": -0.015, "optical_mass_percent": 5}}, "band_at_the_fermi_surface": {"slope_over_the_undoped_band's": 0.97, "at_each_pair_of_k_points": [0.85, 0.88, 1.03, 1.01], "with_only_the_seven_nearest_put_down_to_the_array": 0.96, "with_the_array's_own_slowing": 0.75, "weight_kept_percent": 82, "on_the_dopant_percent": 15.0, "mostly_in_its_shell": "d", "on_the_replaced_atom_when_undoped_percent": 9.3}, "dopant's_own_levels": [{"shell": "d", "lies": "in the valence band", "spin": "majority", "mean_eV": -0.77, "range_eV": [-1.08, -0.18], "filled_percent": 96, "on_the_dopant_percent": 30}, {"shell": "d", "lies": "in the conduction band", "spin": "majority", "mean_eV": 1.43, "range_eV": [0.84, 2.45], "filled_percent": 0, "on_the_dopant_percent": 39}, {"shell": "d", "lies": "in the conduction band", "spin": "minority", "mean_eV": 1.82, "range_eV": [1.22, 2.29], "filled_percent": 0, "on_the_dopant_percent": 36}], "energies_looked_at_eV": [-1.5, 2.1], "notes": ["It's given no Fermi level with the dopant, since the sampled k-points put it 0.53 eV into the band, but the cell's own k-mesh 0.38 eV."]}, "TASK, a meta-GGA made for band gaps": {"k_mesh": "6×6×6, shifted off Γ", "spin": "It was started with a moment, and the array's moments are all parallel. An edge's level is the two spins' mean.", "outcome": "Each dopant gives 1 free hole to the host's valence band, or 2.0×10²¹ cm⁻³.", "moment_bohr_magnetons": {"cell": 0.7, "in_the_dopant's_sphere": 0.76, "in_its_neighbours'": -0.2}, "undoped_gap_eV": 1.223, "gap_change_eV": -0.152, "conduction_edge": {"shift_eV": 0.075, "weight_kept_percent": 94, "on_the_dopant_percent": 12.0, "split_in_the_minority_spin_between": [{"shift_eV": 0.095, "weight_percent": 75}, {"shift_eV": 0.229, "weight_percent": 16}], "minority_spin_over_majority_eV": 0.096}, "valence_edge": {"shift_eV": 0.227, "weight_kept_percent": 79, "on_the_dopant_percent": 20.0, "split_in_the_minority_spin_between": [{"shift_eV": -0.524, "weight_percent": 20}, {"shift_eV": 0.362, "weight_percent": 79}], "minority_spin_over_majority_eV": 0.27}, "next_valleys": [{"band": "conduction", "at": "0.25 of the way from K to H", "from_the_edge_when_undoped_eV": 0.032, "change_eV": -0.043}, {"band": "valence", "at": "K", "from_the_edge_when_undoped_eV": 0.33, "change_eV": 0.09}], "free_holes": {"undoped_in_a_uniform_background": {"gap_change_eV": 0.012, "fermi_level_below_the_valence_edge_eV": 0.479, "optical_mass_in_electron_masses": 1.03, "unscreened_plasma_energy_eV": 1.65}, "undoped_with_rigid_bands": {"fermi_level_below_the_valence_edge_eV": 0.478, "optical_mass_in_electron_masses": 1.01, "optical_mass_by_axis": {"across c": 0.855, "along c": 1.58}, "unscreened_plasma_energy_eV": 1.66, "states_at_the_fermi_level_per_eV_cm3": 1.4e+22}}, "dopant's_own_levels": [{"shell": "d", "lies": "in the valence band", "spin": "majority", "mean_eV": -0.88, "range_eV": [-1.19, -0.25], "filled_percent": 98, "on_the_dopant_percent": 31}, {"shell": "d", "lies": "in the conduction band", "spin": "majority", "mean_eV": 1.38, "range_eV": [0.86, 2.26], "filled_percent": 0, "on_the_dopant_percent": 42}, {"shell": "d", "lies": "in the conduction band", "spin": "minority", "mean_eV": 2.19, "range_eV": [1.75, 2.55], "filled_percent": 0, "on_the_dopant_percent": 39}], "energies_looked_at_eV": [-1.5, 2.2], "notes": ["We couldn't follow the unfolded band at the sampled k-points, where the dopant mixes strongly with it or another band crosses it, so it's given no Fermi level or mass."]}, "LAK, a meta-GGA made for gaps and bonding": {"k_mesh": "6×6×6, shifted off Γ", "spin": "It was started with a moment, and the array's moments are all parallel. An edge's level is the two spins' mean.", "outcome": "Each dopant gives 1 free hole to the host's valence band, or 2.0×10²¹ cm⁻³.", "moment_bohr_magnetons": {"in_the_dopant's_sphere": 0.43, "in_its_neighbours'": -0.09}, "undoped_gap_eV": 1.062, "gap_change_eV": -0.131, "conduction_edge": {"shift_eV": 0.09, "weight_kept_percent": 97, "on_the_dopant_percent": 14.0, "split_in_the_minority_spin_between": [{"shift_eV": 0.102, "weight_percent": 84}, {"shift_eV": 0.214, "weight_percent": 12}], "minority_spin_over_majority_eV": 0.058}, "valence_edge": {"shift_eV": 0.22, "weight_kept_percent": 85, "on_the_dopant_percent": 20.0, "split_in_the_minority_spin_between": [{"shift_eV": -0.578, "weight_percent": 15}, {"shift_eV": 0.31, "weight_percent": 84}], "minority_spin_over_majority_eV": 0.18}, "next_valleys": [{"band": "conduction", "at": "0.25 of the way from K to H", "from_the_edge_when_undoped_eV": 0.172, "change_eV": -0.054}, {"band": "valence", "at": "K", "from_the_edge_when_undoped_eV": 0.315, "change_eV": 0.078}], "free_holes": {"with_the_dopant": {"optical_mass_in_electron_masses": 1.09, "unscreened_plasma_energy_eV": 1.6}, "undoped_in_a_uniform_background": {"gap_change_eV": 0.002, "fermi_level_below_the_valence_edge_eV": 0.471, "optical_mass_in_electron_masses": 1.07, "unscreened_plasma_energy_eV": 1.62}, "undoped_with_rigid_bands": {"fermi_level_below_the_valence_edge_eV": 0.464, "optical_mass_in_electron_masses": 1.05, "optical_mass_by_axis": {"across c": 0.9, "along c": 1.55}, "unscreened_plasma_energy_eV": 1.63, "states_at_the_fermi_level_per_eV_cm3": 1.3e+22}}, "band_at_the_fermi_surface": {"slope_over_the_undoped_band's": 0.97, "at_each_pair_of_k_points": [0.85, 0.88, 1.03, 1.02], "with_only_the_seven_nearest_put_down_to_the_array": 0.96, "with_the_array's_own_slowing": 0.74, "weight_kept_percent": 81, "on_the_dopant_percent": 15.0, "mostly_in_its_shell": "d", "on_the_replaced_atom_when_undoped_percent": 9.4}, "dopant's_own_levels": [{"shell": "d", "lies": "in the valence band", "spin": "majority", "mean_eV": -0.78, "range_eV": [-1.09, -0.19], "filled_percent": 96, "on_the_dopant_percent": 30}, {"shell": "d", "lies": "in the conduction band", "spin": "majority", "mean_eV": 1.48, "range_eV": [0.9, 2.51], "filled_percent": 0, "on_the_dopant_percent": 39}, {"shell": "d", "lies": "in the conduction band", "spin": "minority", "mean_eV": 1.88, "range_eV": [1.27, 2.36], "filled_percent": 0, "on_the_dopant_percent": 36}], "energies_looked_at_eV": [-1.5, 2.1], "notes": ["It's given no Fermi level with the dopant, since the sampled k-points put it 0.53 eV into the band, but the cell's own k-mesh 0.37 eV."]}}, "run_times": ["PBEsol relaxation of a doped cell in VASP, 6 runs (72 atoms): 770 to 1,603 s each on 16 vCPUs (AMD EPYC, Intel Xeon).", "r²SCAN+rVV10 relaxation of a doped cell in VASP, 2 runs (72 atoms): 2,331 to 5,341 s each on 32 vCPUs (AMD EPYC).", "r²SCAN+rVV10 relaxation of a doped cell in VASP (24 atoms): 537 s on 16 vCPUs (Intel Xeon).", "r²SCAN+rVV10 stress of the doped cell in VASP (24 atoms): 1,184 s on 16 vCPUs (AMD EPYC).", "r²SCAN+rVV10 stress of the undoped cell in VASP (24 atoms): 398 s on 16 vCPUs (Intel Xeon).", "r²SCAN bands of the doped cell in VASP (24 atoms): 542 s on 16 vCPUs (Intel Xeon).", "r²SCAN bands of the undoped cell in VASP (24 atoms): 236 s on 16 vCPUs (Intel Xeon).", "r²SCAN bands of the undoped cell with carriers in a uniform background in VASP (24 atoms): 290 s on 16 vCPUs (AMD EPYC).", "TASK bands of the doped cell in VASP (24 atoms): 903 s on 16 vCPUs (Intel Xeon).", "TASK bands of the undoped cell in VASP (24 atoms): 282 s on 16 vCPUs (AMD EPYC).", "TASK bands of the undoped cell with carriers in a uniform background in VASP (24 atoms): 294 s on 16 vCPUs (AMD EPYC).", "LAK bands of the doped cell in VASP (24 atoms): 495 s on 16 vCPUs (Intel Xeon).", "LAK bands of the undoped cell in VASP (24 atoms): 265 s on 16 vCPUs (AMD EPYC).", "LAK bands of the undoped cell with carriers in a uniform background in VASP (24 atoms): 400 s on 16 vCPUs (AMD EPYC).", "HSE06 bands of the doped cell in VASP (24 atoms): 14,474 s on 32 vCPUs (AMD EPYC).", "HSE06 bands of the undoped cell in VASP (24 atoms): 3,048 s on 32 vCPUs (AMD EPYC).", "HSE06 bands of the undoped cell with carriers in a uniform background in VASP (24 atoms): 2,739 s on 32 vCPUs (AMD EPYC)."]}